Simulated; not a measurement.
{"film": "amorphous In–Ga–Zn oxide (In:Ga:Zn = 1:4:1)", "defect": "one H in an oxygen vacancy", "method": "Plane-wave PAW DFT in VASP 6.6.1, with the potentials In_d, Ga_d_GW, Zn, O and H, at 450 eV, in a periodic amorphous cell of about 72 metal atoms, made self-consistent at the one k-point (¼, ¼, ¼). Each run begins with a rough one in PBEsol, which in a charged cell gives a BRMIX warning, as it starts from neutral atoms. Every run is a single point at a structure that r²SCAN relaxed in our DFT code, in a cell that a learned potential had quenched. A defect's structure is a minimum from a search about one site. It needn't be the lowest there, nor its charge the stable one. The cell has one defect for about 100 O, and a uniform background cancels any charge. Its O are matched to the perfect film's by the least movement, which also names any vacant site, and a distance from the defect is from the nearest of that site and its H. r²SCAN and LAK are meta-GGAs, and HSE06 is a screened hybrid. A quadrupole coupling, as NMR sees it, is C_Q = eQV_zz/h, where V_zz is the largest principal value in size of the electric field gradient at the nucleus, with the atoms at rest and no spin. η is that tensor's asymmetry, from 0 to 1, and near 1 the sign of C_Q means little. Q is 2.85783 for ²H, −25.58 for ¹⁷O, 772 for ¹¹⁵In, 107 for ⁷¹Ga and 122 for ⁶⁷Zn, in mb (Pyykkö, Mol. Phys. 116, 1328, 2018), the last good to 8%. The cores are frozen, so their polarisation is left out. The atoms described are any H, any hydroxyl's O, the nearest metal to any H on metal and, where electrons are trapped, the nearby metal or pair of metals whose spheres gain most s electrons in r²SCAN. Beside an H, those must also match the metals that hold the electrons in our DFT code. If that leaves no O or no metal, the most changed one is added, which is that within 4 Å whose 1s level the defect moves most, up or down. In, Ga and Zn count as bonded to O within 2.65, 2.35 and 2.5 Å, and to H within 2.45, 2.2 and 2.25, and H to O within 1.3.", "film's_making": "The film is modelled by 8 cubic, periodic and stoichiometric cells of 174 atoms, with no surface and no hydrogen of their own. A learned potential cooled each from a melt, at 10 K/ps from 1,900 to 700 K, at no pressure. r²SCAN relaxed the cells to zero pressure, though a cube keeps a shear stress of about 1 GPa, and aged them: it put a vacancy (neutral, and +2) or a proton at each O, or a hydride beside each metal atom, relaxed, undid that and relaxed again, and kept any form that was over 0.04 eV lower with no O–O or metal–metal bond. A wider search can still find lower ones. A sputtered or ALD film isn't made so, and its structure may differ.", "known_errors": "Against PySCF's r²SCAN with all electrons in 11 small molecules, the gradients at In, Ga and Zn were on average 10 to 12% too small with the usual potentials, and 2 to 4% with semicore ones, which free the next s and p shells. With either they were about 4% too small at O, and 3% too large at H. In four cells of amorphous InGaZnO₄, semicore potentials raised In's by 10%, Ga's by 9% and Zn's by 4%. No value here is corrected for that. In five defects' cells with the usual potentials, a cutoff of 600 eV or four k-points moved an element's in r²SCAN by under 1% on average. No larger cell was tried, and no second code has repeated a film.", "lab_check": "Against seven measured couplings of Zn, Ga and O in crystalline oxides and hydroxides, r²SCAN's median miss was 20%, which misses our bar of 15%, LAK's 20% and HSE06's 18%. r²SCAN's were 20 to 26% too small at three Ga, 43% at the one Zn, and up to 17% too large at three O. With semicore potentials, which we tried afterwards, its median miss was 18%. We found none at In or H, or in a film.", "series": "Quadrupole couplings: single H atoms in oxygen vacancies in amorphous In–Ga–Zn oxide (In:Ga:Zn = 1:4:1)", "cell": {"name": "cell 1, site 78", "atoms_with_no_defect": "In12 Ga48 Zn12 O102", "side_Å": 12.91, "film's_density_g/cm³": 5.53}, "charge": "+1", "hydrogen_is": "H on metal", "metals_about_the_vacant_site_in_the_perfect_film": "InGa2", "atoms_within_4_Å_of_the_defect_or_described_below,_by_their_numbers_in_this_cell,_xyz_in_Å": "the vacant site: 0.33 0.19 0.44; H 173: 0.00 0.00 0.00; Zn 65: 1.01 -0.15 -1.38; In 11: -1.80 -0.61 -0.03; O 101: 1.83 -1.85 -0.63; Ga 39: 2.32 -1.48 1.12; O 130: -1.41 2.05 1.71; O 72: 0.90 -2.00 2.24; O 142: -2.51 1.13 -0.94; O 143: 2.49 1.19 -1.27; O 89: -0.11 -0.18 -2.93; O 165: -1.49 -2.41 -1.01; O 138: -2.07 -0.94 1.99; Ga 17: 0.06 3.15 1.39; O 83: 0.30 3.19 -0.41; O 99: 3.40 -0.02 1.17; Ga 21: -0.78 -1.71 3.02; O 85: 1.65 2.87 2.29; Ga 28: 2.00 2.97 -0.98; Ga 30: 4.05 0.42 -0.60; In 0: -1.32 -1.92 -3.19", "about_this_form": ["The film doesn't go back once this defect is undone, so its changes include a lasting rearrangement."], "nuclei": [{"nucleus": "²H of atom 173", "is": "an H on metal", "neighbours_(and_how_many_O_each_metal_has)": "Zn at 1.72 Å (3 O), In at 1.90 Å (4 O); nearest O at 2.67 and 2.91 Å", "C_Q_MHz": {"r²SCAN": 0.051, "LAK": 0.053, "HSE06": 0.053}, "η": {"r²SCAN": 0.46, "LAK": 0.45, "HSE06": 0.46}}, {"nucleus": "¹⁷O of atom 143", "is": "the most changed O within 4 Å", "neighbours_(and_how_many_O_each_metal_has)": "Ga at 1.86 Å (4 O), Ga at 1.88 Å (4 O), Zn at 1.99 Å (3 O)", "from_the_defect_Å": 2.93, "in_the_perfect_film": "Ga at 1.82 Å (4 O), Ga at 1.87 Å (4 O), Ga at 1.99 Å (5 O)", "moved_from_there_Å": 0.6, "in_the_perfect_film_in_r²SCAN": {"C_Q_MHz": 4.15, "η": 0.7}, "C_Q_MHz": {"r²SCAN": 4.52, "LAK": 4.26, "HSE06": 4.64}, "η": {"r²SCAN": 0.31, "LAK": 0.32, "HSE06": 0.33}}, {"nucleus": "⁶⁷Zn of atom 65", "is": "the nearest metal to an H on metal", "neighbours": "O at 1.91, 1.99 and 2.03 Å; H at 1.72 Å; nearest metal Ga at 3.12 Å", "from_the_defect_Å": 1.72, "in_the_perfect_film": "O at 1.92, 1.96, 2.03 and 2.28 Å; nearest metal Ga at 2.90 Å", "moved_from_there_Å": 1.71, "in_the_perfect_film_in_r²SCAN": {"C_Q_MHz": 33.5, "η": 0.43}, "C_Q_MHz": {"r²SCAN": -15.4, "LAK": -15.4, "HSE06": -16.0}, "η": {"r²SCAN": 0.91, "LAK": 0.94, "HSE06": 0.91}}], "other_atoms_within_4_Å": {"columns": "the atom (and its neighbours), its distance from the defect in Å, C_Q in MHz in the perfect film in r²SCAN, the same here in r²SCAN, LAK and HSE06, and η here in r²SCAN", "rows": ["In 11 (4 O and 1 H, was 5 O) 1.90 197 -96 -95 -101 0.21", "O 101 (Ga2Zn) 2.68 6.57 6.25 5.91 6.41 0.60", "Ga 39 (4 O) 2.68 -7.4 18.9 19.0 19.8 0.57", "O 130 (InGaZn) 2.84 3.16 4.66 -4.42 4.77 0.98", "O 72 (Ga3, was Ga3Zn) 2.89 -4.29 5.04 4.83 5.20 0.78", "O 142 (In2Ga) 2.91 5.09 5.18 4.79 5.35 0.09", "O 89 (InGaZn) 2.94 4.65 5.37 4.99 5.58 0.28", "O 165 (In2Ga) 3.01 5.91 5.39 5.10 5.58 0.71", "O 138 (InGa2) 3.02 6.41 6.25 5.84 6.46 0.41", "Ga 17 (4 O) 3.13 19.6 13.4 13.4 14.0 0.51", "O 83 (InGa2) 3.13 5.58 3.78 3.51 3.95 0.72", "O 99 (Ga3) 3.17 6.56 6.51 6.07 6.71 0.06", "Ga 21 (4 O) 3.38 -12.6 -10.2 -10.2 -10.7 0.44", "O 85 (Ga2Zn, was InGaZn2) 3.51 -3.23 -5.87 -5.68 -6.00 0.87", "Ga 28 (4 O) 3.55 18.5 15.9 15.8 16.4 0.47", "Ga 30 (4 O) 3.87 10.2 17.6 17.7 18.2 0.39", "In 0 (5 O, was 6 O) 3.95 -197 -335 -332 -352 0.52"]}, "run_times": ["r²SCAN ground state, with core levels and field gradients, in VASP, 2 runs (174 atoms): 453 to 788 s each on 16 vCPUs (AMD EPYC).", "LAK ground state, with core levels and field gradients, in VASP (174 atoms): 1,397 s on 16 vCPUs (AMD EPYC).", "HSE06 ground state, with core levels and field gradients, in VASP (174 atoms): 2,300 s on 16 vCPUs (AMD EPYC)."]}